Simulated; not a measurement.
{"step": "PF2* → PF* + F*", "face": "CoSi₂(111)", "about": "Part of a network of reactions for the thermal atomic layer deposition of CoSi2 on itself. The slab was cut from the crystal at rev-vdW-DF2's lattice (a = 5.349 Å), and is 10.7 Å thick, with its lowest 50% of atoms held and Si outermost. In rev-vdW-DF2 it had the lowest surface energy of 18 endings of 9 low-index faces that aren't polar, each in its smallest cell, at chemical potentials midway between those of the film's equilibria with its two neighbouring solids. In rev-vdW-DF2's tests of this slab with Cl, CO and an adatom, a finer k-mesh than the energies' moved an energy of adsorption by up to 0.02 eV (1.6%), a wider cell (where the site was the same) by 0.01 eV (1.2%), and more held layers by 0.09 eV (7.5%), where the percentages are of those energies' mean size.", "method": "Plane-wave PAW DFT in our DFT code. rev-vdW-DF2 made the structures and vibrations, from starts that learned potentials proposed, and r²SCAN+rVV10, optB88-vdW and RPBE are single points on those structures. optB88-vdW is close kin to rev-vdW-DF2, so their agreement shows little, and RPBE has no dispersion, so it binds large fragments too weakly. A star marks what is adsorbed. Each fragment is alone in its cell on a clean face, where a film that grows is crowded and rough. Energies are electronic, with no zero-point energy unless they say so. The slab is Co36Si72, with its lowest 54 atoms held, in a cell of 1.12 nm² by 27.5 Å, with a dipole correction. Its k-mesh is 2×2 shifted for structures and 3×3 shifted for energies, which are extrapolated from a Gaussian smearing of 0.2 eV. Each energy had a search for lower electronic states. rev-vdW-DF2's also tested for a magnet, and the other methods have spin only where it found one. Wavenumbers are with the slab held still, so by the reduced mass the stretch of a bond to one of its atoms is too low, by up to about half where that atom is much the lighter. Reactants and products are each at their lowest found, and apart, from runs that aren't among those timed here. Atoms count as bonded within 1.22 times the sum of their covalent radii plus 0.1 Å, and hollows of different stacking aren't told apart.", "search": "The learned potential PET-MAD began 18 scans and 40 guesses with the bonds half made, and refined the lowest, which it also tried at 24 other places. Another learned potential climbed from 32 copies of the lowest tops. DFT tried 3 of the lowest paths, and a lower one may exist. Moves between sites and conformers are taken to be faster than the step. One calculator jumped between all these structures, which is the likely cause of any warning on its trajectory's energy.", "known_errors": ["Against 15 barriers of small molecules on Ru, Rh, Ir and NiAl, derived from measurements (three are those of functionals that match molecular beams, one of them RPBE), the mean absolute error was 0.41 eV (46% of the mean size) in rev-vdW-DF2, 0.50 (55%) in r²SCAN+rVV10, 0.35 (39%) in optB88-vdW and 0.16 (18%) in RPBE. On average rev-vdW-DF2 put the 7 from the gas 0.56 eV (77%) too low, the 5 splittings on the surface 0.29 eV (31%) too low and the 3 recombinations 0.28 eV (22%) too high. In rev-vdW-DF2, 29 differences between them of over 0.2 eV (0.87 on average) were 58% off, and 86% had the right sign. So rev-vdW-DF2 missed our pass mark (0.2 eV and 25%, with differences under 50% off and 85% right in sign). RPBE met it. Trends between faces are barely tested. No measured case had a halogen, a precursor or a large ligand, or was on Mo or a silicide.", "A random 162 steps were searched again on PET-MAD alone, about three times as hard and from another seed. In rev-vdW-DF2 its top was over 0.1 eV lower (about 14% of a typical barrier) in 24, and that much higher in 11. Only 10 of the lower ones were converged saddles that lead to the products, and those were at most 0.5 eV lower.", "As a test of the program alone, VASP made r²SCAN+rVV10 single points on the same structures for 1099 steps of smaller fragments without spin. Its barriers differed from our DFT code's by a mean 0.004 eV (0.6% of their mean size), and by at most 0.03."], "outcome": "The top is a saddle that was converged on DFT's forces, with a negative curvature along its mode. DFT relaxations from its two sides gave the structures before and after it. Those could stop at 0.05 eV/Å, so either may be a shelf and no true minimum.", "top_above_the_reactants_eV": {"rev-vdW-DF2": 0.57, "r²SCAN+rVV10": 0.86, "optB88-vdW": 0.52, "RPBE": 0.62, "range": "0.34 eV, 53% of their mean size (0.34 eV without RPBE)"}, "reaction_energy_eV": {"rev-vdW-DF2": -0.65, "r²SCAN+rVV10": -0.57, "optB88-vdW": -0.69, "RPBE": -0.66, "range": "0.12 eV, 19% of their mean size (0.12 eV without RPBE)", "signs": "agree"}, "rates": {"about": "By transition-state theory, at kT/h over the highest in free energy of the top and the two sides, with no tunnelling, diffusion or count of equivalent paths. Where two fragments meet, a constant is per site, and is to be multiplied by both coverages. The adsorbate's atoms vibrate harmonically on a rigid slab, with imaginary modes and those under 50 cm⁻¹ raised to that, which understates the entropy of what is loosely bound.", "°C": [200, 300, 400], "forward": {"rev-vdW-DF2_zero_point_change_to_the_top_eV": -0.05, "rev-vdW-DF2_prefactor_over_the_top_at_300_°C_per_s": "1.1e+13", "log10_rate_constant_per_s": {"rev-vdW-DF2": [7.5, 8.5, 9.2], "r²SCAN+rVV10": [4.4, 5.9, 7.0], "optB88-vdW": [7.9, 8.9, 9.5], "RPBE": [6.9, 8.0, 8.8], "range": [3.5, 3.0, 2.5], "range_without_RPBE": [3.5, 3.0, 2.5]}}, "backward": {"rev-vdW-DF2_zero_point_change_to_the_top_eV": -0.01, "rev-vdW-DF2_prefactor_over_the_top_at_300_°C_per_s": "3.3e+12", "log10_rate_constant_per_s": {"rev-vdW-DF2": [-0.4, 1.9, 3.5], "r²SCAN+rVV10": [-2.6, 0.1, 1.9], "optB88-vdW": [-0.4, 1.9, 3.5], "RPBE": [-1.1, 1.3, 3.0], "range": [2.2, 1.8, 1.6], "range_without_RPBE": [2.2, 1.8, 1.6]}}}, "in_rev-vdW-DF2": {"apart": {"PF2*": "P to 1 Co and 1 Si", "F*": "F to 1 Si", "PF*": "P to 1 Co and 2 Si"}, "along_the_path": {"before": {"eV_against_the_top_on_the_structures_mesh": -0.18, "parting_P2–F3_Å": 1.64, "bonded": "P to 1 Co and 2 Si"}, "top": {"eV_against_the_top_on_the_structures_mesh": 0.0, "parting_P2–F3_Å": 1.76, "bonded": "P to 1 Co and 1 Si; F to 1 Si"}, "after": {"eV_against_the_top_on_the_structures_mesh": -1.16, "parting_P2–F3_Å": 3.54, "bonded": "P to 1 Co and 2 Si; F to 1 Si"}}, "at_the_top": {"bonds_to_the_slab_Å": {"P2–Co(s)": [2.22], "P2–Si(s)": [2.79], "F3–Si(s)": [2.16]}, "own_bonds_Å": {"F1–P2": 1.64, "P2–F3": 1.76}, "bader_charge_e": -0.39, "bader_charges_e": {"F1": -0.8, "P2": 1.2, "F3": -0.79}, "work_function_eV": {"clean": 5.15, "with_it": 5.34}, "d_band_centre_of_the_bonded_atoms_when_clean_eV": -1.26, "largest_move_of_a_slab_atom_Å": 0.27, "wavenumbers_cm-1": "111i 58 75 133 182 300 328 488 690", "structure_Å": "F1 0.00 0.00 2.33; P2 1.10 -1.10 1.80; F3 -0.06 -2.40 2.07; Co(s) 1.22 -1.07 -0.42; Si(s) -0.71 -2.25 0.01"}}, "run_times": ["a search for a fragment's poses with the learned potential PET-MAD (111 atoms): 514 s on 16 vCPUs (AMD EPYC).", "a search for a step's saddles with the learned potential PET-MAD (111 atoms): 995 s on 16 vCPUs (AMD EPYC).", "rev-vdW-DF2 search for a saddle and its ends in our DFT code, with the learned potential PET-MAD choosing the steps (111 atoms): 730 s on 16 vCPUs (AMD EPYC).", "rev-vdW-DF2 relaxation of a slab in our DFT code (108 atoms): 32 s on 16 vCPUs (AMD EPYC).", "rev-vdW-DF2 single point on a slab in our DFT code, with a search for lower electronic states, 3 runs (108 to 111 atoms): 19 to 560 s each on 16 vCPUs (AMD EPYC, Intel Xeon).", "r²SCAN+rVV10 single point on a slab in our DFT code, with a search for lower electronic states, 2 runs (108 to 111 atoms): 115 to 165 s each on 16 vCPUs (AMD EPYC).", "optB88-vdW single point on a slab in our DFT code, with a search for lower electronic states, 2 runs (108 to 111 atoms): 45 to 51 s each on 16 vCPUs (AMD EPYC).", "RPBE single point on a slab in our DFT code, with a search for lower electronic states, 2 runs (108 to 111 atoms): 34 to 134 s each on 16 vCPUs (AMD EPYC, Intel Xeon).", "searches for saddles and their ends with a learned potential, and not DFT (111 atoms): 23 s on one shared H100.", "rev-vdW-DF2 force constants of an adsorbate by finite differences in our DFT code (111 atoms): 249 s on 16 vCPUs (AMD EPYC)."]}